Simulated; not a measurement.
{"formula": "YVO4", "space_group": "I4_1/a", "property": "electric field gradients and quadrupole couplings", "method": {"name": "r²SCAN", "program": "dft", "known_error": "In our tests on 74 crystals, 83 quadrupole couplings of various elements lay typically 10% from the measured ones, and within 25% four times in five, though small ones can be far off."}, "notes": ["The gradients are for atoms at rest. Vzz is the tensor's principal value of largest size. A coupling is the size of eQVzz/h, for the isotope's tabulated quadrupole moment Q (Stone, IAEA, INDC(NDS)-0833, 2021).", "The remaining notes are on the crystal's structure and ground state.", "A real form can lie above another if it is made at high pressure or temperature. DFT can also misrank two forms, as r²SCAN puts rutile above anatase, and hcp Co above bcc.", "In our tests on thirteen oxides of pentavalent V, the gap in r²SCAN was from 13% narrower than the measured one to 30% wider, and more often wider."], "values": {"sites": {"Y": {"Vzz_1e21_V_per_m2": -3.54, "asymmetry": 0.0}, "V": {"Vzz_1e21_V_per_m2": 5.03, "asymmetry": 0.0, "Vzz_axis": "along c", "isotope": "51V", "quadrupole_coupling_size_MHz": 6.32, "highest_NQR_line_MHz": 1.35}, "O": {"Vzz_1e21_V_per_m2": 3.09, "asymmetry": 0.58, "isotope": "17O", "quadrupole_coupling_size_MHz": 1.92, "highest_NQR_line_MHz": 0.543}}}, "structure": {"origin_choice": 2, "cell": {"a": 5.028, "c": 11.203}, "sites": [["Y", "4a", 0, 0.25, 0.125], ["V", "4b", 0, 0.25, 0.625], ["O", "16f", 0.1446, 0.0034, 0.2946]], "relaxed_in": "r²SCAN", "starting_structure": "a calculated one from the Open Quantum Materials Database"}, "ground_state": {"method": "r²SCAN", "program": "dft", "energy_above_hull_meV_per_atom": 24, "magnetic_order": "none"}, "notes_on_the_results": {"notes": ["By Löwdin's projections, V's d orbitals hold 3.22 electrons, and dxy + dx²−y² − (dxz + dyz)/2 − dz² is +0.08, with z along the axis of Vzz. These counts move charge from anions to cations, so they compare only between sites with like neighbours, and to about 0.03 electron. A positive imbalance makes Vzz more positive, but uneven p orbitals, which aren't counted, often outweigh it.", "The remaining notes are on the crystal's structure and ground state.", "The crystal's relaxation began in space group C2/c with 12 atoms in the primitive cell, and ended within 0.03 Å of the higher symmetry of space group I4_1/a.", "The crystal lies 24 meV per atom above another structure of this formula, a measured one (COD 9009764) in space group I4_1/amd."]}, "run_times": {"this_property": ["r²SCAN single point with electric field gradients (12 atoms, 256 k-points): 11 s on 4 vCPUs (AMD EPYC).", "r²SCAN single point (12 atoms, 256 k-points): 16 s on 4 vCPUs (AMD EPYC).", "Together these used 1.8 vCPU-minutes."]}}